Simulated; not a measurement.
{"formula": "Ba3P3O10Cl", "space_group": "Pca2_1", "property": "relaxed structure and ground state", "method": {"name": "HSE06", "program": "VASP 6.6.1", "in_general": "The crystal is relaxed with density functional theory in VASP, a plane-wave PAW code, using HSE06, a hybrid functional with a quarter of exact exchange at short range, with spin. DFT starts from a learned potential's guess (PET-MAD or PET-OMat) where that lies near the starting structure, and from the starting structure too where the guess goes far. A few collinear magnetic orders are tried wherever a moment survives, and the relaxation keeps the starting symmetry unless such an order lowers it. All this is at 0 K, for perfectly ordered crystals, without zero-point energy, spin–orbit coupling, a Hubbard U or long-range dispersion forces. VASP gives the energies, forces and stresses, and our own optimiser moves the atoms and the cell, with the stress corrected for the finite cutoff."}, "structure": {"cell": {"a": 14.341, "b": 5.623, "c": 14.25}, "sites": [["Ba", "4a", 0.0586, 0.0081, 0], ["Ba", "4a", 0.1847, 0.498, 0.4269], ["Ba", "4a", 0.2026, 1.0007, 0.7131], ["P", "4a", 0.0331, 0.5007, 0.6546], ["P", "4a", 0.0819, 0.5115, 0.8603], ["P", "4a", 0.1765, 0.4888, 0.1325], ["O", "4a", 0.0074, 0.5168, 0.935], ["O", "4a", 0.0239, 0.5357, 0.764], ["O", "4a", 0.0486, 0.2444, 0.6318], ["O", "4a", 0.0671, 0.409, 0.1247], ["O", "4a", 0.0994, 0.6772, 0.6132], ["O", "4a", 0.1357, 0.2796, 0.8579], ["O", "4a", 0.1458, 0.7268, 0.865], ["O", "4a", 0.1838, 0.7352, 0.0907], ["O", "4a", 0.2061, 0.4755, 0.2335], ["O", "4a", 0.2201, 0.2946, 0.0726], ["Cl", "4a", 0.1246, 0.9951, 0.3671]], "relaxed_in": "HSE06", "starting_structure": "a measured one from the Crystallography Open Database", "before_relaxation": {"space_group": "Pca2_1", "cell": {"a": 14.277, "b": 5.597, "c": 14.159}, "sites": [["Ba", "4a", 0.0577, 0.0127, 0], ["Ba", "4a", 0.1829, 0.4991, 0.4269], ["Ba", "4a", 0.2027, 0.9973, 0.7132], ["P", "4a", 0.0349, 0.5034, 0.6515], ["P", "4a", 0.0852, 0.5137, 0.8594], ["P", "4a", 0.1774, 0.4913, 0.1316], ["O", "4a", 0.0082, 0.5182, 0.9326], ["O", "4a", 0.0298, 0.5447, 0.7604], ["O", "4a", 0.0508, 0.2467, 0.6299], ["O", "4a", 0.0676, 0.4099, 0.1254], ["O", "4a", 0.098, 0.6797, 0.605], ["O", "4a", 0.1385, 0.2804, 0.8571], ["O", "4a", 0.1481, 0.7301, 0.8671], ["O", "4a", 0.1841, 0.7352, 0.0879], ["O", "4a", 0.208, 0.4827, 0.2329], ["O", "4a", 0.2205, 0.2921, 0.0728], ["Cl", "4a", 0.1205, 0.9963, 0.3612]]}}, "values": {"volume_Å3_per_atom": 16.9, "density_g_per_cm3": 4.05, "formation_energy_eV_per_atom": -2.839, "magnetic_order": "none"}, "measured": ["Measured at an unlisted temperature: a = 14.277 Å, b = 5.597 Å and c = 14.159 Å (Yu et al., Journal of the American Chemical Society, 2013; COD 4120694). The relaxed volume is 1.6% larger. In the measured cell, the relaxed fractional coordinates put every atom within 0.11 Å of its measured place."], "notes_on_the_results": {"notes": ["Relaxed Ba₃P₃O₁₀Cl: space group Pca2_1, 68 atoms in the primitive cell, 16.90 Å³ per atom, 4.05 g/cm³", "Neighbours: Ba1 has 9 O at 2.69 to 3.30 Å and 1 Cl at 3.24 Å [1 more O at 3.81 Å]. Ba2 has 7 O at 2.73 to 3.28 Å and 2 Cl at 3.05 and 3.08 Å [2 more O at 3.79 Å]. Ba3 has 8 O at 2.74 to 3.24 Å and 1 Cl at 3.31 Å [1 more O at 3.73 Å]. P1, P2 and P3 have 4 O at 1.49 to 1.64 Å. O1, O6, O7 and O10 have 1 P at 1.51 to 1.52 Å and 3 Ba at 2.73 to 3.09 Å. O2 has 2 P at 1.58 and 1.61 Å (142° apart). O3 has 1 P at 1.49 Å and 2 Ba at 2.81 and 2.85 Å. O4 has 2 P at 1.58 and 1.64 Å (140° apart) and 1 Ba at 2.87 Å. O5 has 1 P at 1.50 Å and 3 Ba (1 at 2.74, 1 at 3.09 and 1 at 3.30 Å). O8 has 1 P at 1.51 Å and 3 Ba (1 at 2.69, 1 at 2.82 and 1 at 3.28 Å). O9 has 1 P at 1.50 Å and 3 Ba (1 at 2.78, 1 at 2.99 and 1 at 3.24 Å). Cl has 4 Ba at 3.05 to 3.31 Å. The shortest Ba–P distance is 3.44 Å.", "Formation energy: −2.839 eV per atom, from bcc Ba (space group Im-3m), black P (space group Cmce; measured enthalpies usually start from red P or else from white P, which lies higher), O₂ molecules and Cl₂ molecules.", "Magnetism: no moments.", "r²SCAN had relaxed the crystal to 16.70 Å³ per atom.", "Band gap (HSE06): no result, since the search for the band edges couldn't be completed."]}, "run_times": {"this_calculation": ["The learned potential PET-MAD, first guess at the structure, which DFT may not use (68 atoms): 23 s on 4 vCPUs (Intel Xeon).", "VASP, r²SCAN single point, 3 runs (68 atoms): from 17 min (4 k-points, spin-polarised, light settings) to 35 min (24 k-points) on 16 vCPUs (AMD EPYC), summing to 72 min.", "VASP, r²SCAN single point (68 atoms, 2 k-points): 19 min on 4 vCPUs (AMD EPYC).", "The learned potential PET-OMat, finite-difference Hessian to precondition DFT's relaxation, 2 runs (68 atoms): 17 to 26 s each on 4 vCPUs.", "VASP, r²SCAN relaxation (68 atoms, 4 k-points, 5 steps): 49 min on 16 vCPUs (AMD EPYC).", "VASP, HSE06 relaxation (68 atoms, 2 k-points, 5 steps): 2.9 h on 32 vCPUs (AMD EPYC).", "VASP, r²SCAN single point with band energies (68 atoms, 8 k-points, bands at 28 k-points): 58 min on 16 vCPUs (AMD EPYC).", "Together these used 140 vCPU-hours."]}}